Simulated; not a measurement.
{"formula": "YHO", "space_group": "F-43m", "property": "effective masses", "method": {"name": "r²SCAN without spin–orbit coupling or phonons, as the bare bands' conductivity masses, averaged over each edge's carriers at 300 K", "program": "The DFT code and BoltzTraP2 26.3.1", "known_error": "In our tests against HSE06 with spin–orbit coupling, r²SCAN's mean masses were 8% off for the electrons of 12 semiconductors and 13% off for the holes of nine, which were mostly too light."}, "notes": ["The distance to the next band is the least at one k-point, among the states within 0.1 eV of the edge.", "Coordinates of k are in the reciprocal axes of the conventional cell.", "The remaining notes are on the crystal's structure and ground state.", "The gap in r²SCAN is typically 20 to 30% too narrow, by our tests."], "values": {"electron_mass_mₑ": 0.7, "electron_density_of_states_mass_mₑ": 2.5, "effective_density_of_conduction_states_at_300_K_per_cm3": 9.9e+19, "conduction_bottom_at": "near k = (0.52, 0, 0)", "distance_to_the_next_conduction_band_eV": 2.56, "hole_mass_mₑ": 1.6, "hole_density_of_states_mass_mₑ": 7.6, "effective_density_of_valence_states_at_300_K_per_cm3": 5.3e+20, "valence_top_at": "near k = (0.37, 0.37, 0.37)", "distance_to_the_next_valence_band_eV": 2.21}, "structure": {"cell": {"a": 5.277}, "sites": [["Y", "4a", 0, 0, 0], ["O", "4c", 0.25, 0.25, 0.25], ["H", "4d", 0.75, 0.75, 0.75]], "relaxed_in": "r²SCAN", "starting_structure": "a calculated one from the Open Quantum Materials Database"}, "ground_state": {"method": "r²SCAN", "program": "dft", "energy_above_hull_meV_per_atom": 0, "magnetic_order": "none"}, "run_times": {"this_property": ["r²SCAN single point with band energies, 7 runs (3 atoms, 6×6×6 k-mesh): from 2 s (bands at 111 k-points) to 4 s (bands at 320 k-points) on 4 vCPUs (AMD EPYC), summing to 23 s.", "BoltzTraP2, band interpolation and Boltzmann transport (3 atoms, 2 bands, 622 irreducible k-points): 49 s on 4 vCPUs (Intel Xeon).", "Together these used 4.8 vCPU-minutes."]}}